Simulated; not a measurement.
{"formula": "ScTiSbO6", "space_group": "P-31c", "property": "lattice thermal conductivity", "of": {"temperature_K": 300}, "method": {"name": "the phonons' Boltzmann equation with three-phonon, four-phonon and isotope scattering, and wave-like tunnelling between branches, on forces from r²SCAN", "program": "The DFT code, phono3py 4.13 and FourPhonon 1.3, with our own scripts for the force constants", "known_error": "In our test of r²SCAN near 300 K on 44 crystals that are bonded in three dimensions, it lay typically 13% above single crystals' measured values and 50% above polycrystals', and one in ten was off by a factor of 2."}, "notes": ["The crystal is taken as perfectly ordered, and any mixing of its elements on one kind of site, as in a solid solution, would usually lower the conductivity, and greatly if their masses differ widely.", "The conductivity is a mean over directions, for the perfect lattice as it is at 0 K, whether or not that survives to this temperature.", "The force constants were fitted to the forces in 78 randomly displaced supercells, with Born charges found by perturbation theory with r²SCAN.", "The strongest bonds set the cubic forces' share, which says little of a loosely held atom.", "The carriers' medians are weighted by the heat that each mode carries, and that of the free path needn't be the product of the other two. These medians follow whichever modes still carry the heat, so more scattering can raise them.", "Branches are counted from the lowest at each wavevector.", "The phonons' mesh has 405 wavevectors, and a listed mode's share of the heat is that of all its equivalent wavevectors together. The modes nearest Γ also stand for the longer waves that the mesh misses, so their shares, and those of the lowest frequencies, depend on the mesh.", "Tunnelling between branches is in the conductivity, and is left out of the shares of the heat and of the medians.", "Wavevectors q are in the reciprocal axes of the conventional cell.", "The values leave out spin–orbit coupling.", "The remaining notes are on the crystal's structure and ground state.", "In a wide-gap oxide of Ti, V, Nb, Ta, Mo or W, the gap in r²SCAN is typically 0 to 15% below the measured edge of absorption, by our tests."], "structure": {"cell": {"a": 5.103, "c": 9.12}, "sites": [["Sc", "2b", 0, 0, 0], ["Ti", "2c", "1/3", "2/3", 0.25], ["Sb", "2d", "2/3", "1/3", 0.25], ["O", "12i", 0.0025, 0.3497, 0.1334]], "relaxed_in": "r²SCAN", "starting_structure": "a calculated one from the Alexandria database"}, "values": {"conductivity_W_per_m_K": 7.3, "conductivity_by_axis_W_per_m_K": {"a": 7.8, "b": 7.8, "c": 6.4}, "isotopically_pure_conductivity_W_per_m_K": 7.3, "conductivity_in_100_nm_grains_W_per_m_K": 4.8, "conductivity_by_axis_within_one_100_nm_grain_W_per_m_K": {"a": 5.0, "b": 5.0, "c": 4.3}, "frequency_below_which_heat_is_carried_in_100_nm_grains_cm-1": {"50%": 93, "90%": 272}, "percent_of_heat_by_the_lowest_three_branches_in_100_nm_grains": 56, "lattice_thermal_diffusivity_mm2_per_s": 2.7, "isochoric_heat_capacity_MJ_per_m3_K": 2.68, "heat_carriers": {"median_free_path_nm": 49, "median_speed_km_per_s": 3.7, "median_lifetime_ps": 12, "percent_of_heat_capacity_that_carries_half_the_heat": 0.63}, "frequency_below_which_heat_is_carried_cm-1": {"50%": 74, "90%": 223}, "percent_of_heat_by_frequency_cm-1": {"0 to 50": 28, "50 to 100": 41, "100 to 150": 12, "150 to 200": 7, "200 to 250": 4, "250 to 300": 3, "over 300": 5}, "percent_of_heat_by_branch": {"1": 34, "2": 16, "3": 20, "4": 2, "5": 4, "6": 3, "7 to 54": 21}, "modes_that_carry_the_most_heat": [{"branch": 1, "at": "q = (1/9, 0, 1/5)", "equivalent_wavevectors": 12, "frequency_cm-1": 42, "speed_km_per_s": 3.7, "lifetime_ps": 51, "percent_of_heat": 9.7}, {"branch": 3, "at": "q = (1/9, 0, 0)", "equivalent_wavevectors": 6, "frequency_cm-1": 69, "speed_km_per_s": 8.0, "lifetime_ps": 18, "percent_of_heat": 8.9}, {"branch": 1, "at": "q = (1/9, 0, 0)", "equivalent_wavevectors": 6, "frequency_cm-1": 34, "speed_km_per_s": 3.9, "lifetime_ps": 56, "percent_of_heat": 7.0}, {"branch": 3, "at": "q = (1/9, 0, 1/5)", "equivalent_wavevectors": 12, "frequency_cm-1": 83, "speed_km_per_s": 6.9, "lifetime_ps": 7.3, "percent_of_heat": 4.6}, {"branch": 2, "at": "q = (1/9, 0, 1/5)", "equivalent_wavevectors": 12, "frequency_cm-1": 47, "speed_km_per_s": 4.1, "lifetime_ps": 17, "percent_of_heat": 3.8}, {"branch": 3, "at": "q = (0, 0, 1/5)", "equivalent_wavevectors": 2, "frequency_cm-1": 47, "speed_km_per_s": 6.3, "lifetime_ps": 36, "percent_of_heat": 3.5}, {"branch": 1, "at": "q = (1/9, 0, 2/5)", "equivalent_wavevectors": 12, "frequency_cm-1": 63, "speed_km_per_s": 3.5, "lifetime_ps": 25, "percent_of_heat": 3.2}, {"branch": 2, "at": "q = (1/9, 0, 0)", "equivalent_wavevectors": 6, "frequency_cm-1": 38, "speed_km_per_s": 4.4, "lifetime_ps": 15, "percent_of_heat": 2.4}], "heat_capacity_weighted_anharmonic_linewidth_percent_of_frequency": 2.0, "cubic_forces_at_classical_thermal_displacements_percent_of_harmonic": 14, "four_phonon_percent_of_heat_carrying_phonons_scattering": 4, "tunnelling_percent_of_conductivity": 6}, "ground_state": {"method": "r²SCAN", "program": "dft", "energy_above_hull_meV_per_atom": 58, "magnetic_order": "none"}, "notes_on_the_results": {"notes": ["The conductivity would be 4% higher without four-phonon scattering, and 1% higher in the relaxation-time approximation.", "Our own correction for the longest sound waves, which phono3py's mesh samples poorly, gives 16% of the conductivity.", "The grains' walls are taken to scatter every phonon. The conductivity in grains includes 0.45 W/(m K) of tunnelling, which was calculated again with the walls' scattering added to the modes' widths. The values by axis within one grain include tunnelling.", "Tunnelling isn't calculated again for the mean values without four-phonon scattering and with one isotope of each element, but is held at 0.45 W/(m K).", "By the fitted force constants, the lowest optical mode at Γ is 109 cm⁻¹, moving the atoms mostly along c, with 71% of its kinetic energy on Sb and 25% on Ti; and the lowest mode of the waves that double the cell, at A, is 76 cm⁻¹, moving the atoms mostly perpendicular to c, with 42% of its kinetic energy on Sb, 29% on O, 16% on Ti and 13% on Sc. A mode can be low because its atoms are heavy, so these shares needn't show which atom is held most loosely.", "A separate calculation of its harmonic spectrum, by frozen waves, found no imaginary mode at its own wavevectors."]}, "run_times": {"this_property": ["Drawing of randomly displaced supercells: 2 s on 4 vCPUs (AMD EPYC).", "r²SCAN single point, 66 runs: from 7 s (90 atoms, 4 k-points) to 20 s (90 atoms, 2×2×2 k-mesh) on 16 vCPUs, summing to 14 min.", "r²SCAN single point, 16 runs (54 atoms): from 17 s (6 k-points) to 23 s (2×2×2 k-mesh) on 4 vCPUs (AMD EPYC), summing to 5.3 min.", "r²SCAN DFPT permittivity and Born charges with their ground state (18 atoms, 48 k-points, further k-points of its own for the field's response): 17 s on 16 vCPUs (AMD EPYC).", "phono3py and FourPhonon, phonon Boltzmann transport with three-phonon scattering and randomly sampled four-phonon processes, after a fit of force constants to given forces (18 atoms, 405 three-phonon q-points): 3.6 min on 16 vCPUs (Intel Xeon).", "Together these used 5.1 vCPU-hours."]}}